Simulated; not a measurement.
{"formula": "CaPtIn2", "space_group": "Cmcm", "property": "optical response and colour of a metal", "method": {"name": "r²SCAN", "program": "dft", "known_error": "In our tests on 21 metals, its reflectance near 633 nm missed the measured one by 4 percentage points in the median, but by 19 to 28 in copper, TiN and AuAl₂, and in an earlier test by 38 in VN."}, "notes": ["The spectrum is that of independent particles, without local fields or spin–orbit coupling. The free electrons' damping isn't calculated, but taken as 0.1 eV. The transitions between bands are smeared by 0.1 eV, and their lifetimes, which would smooth peaks and dips, are left out.", "A reflectance is a flat surface's at normal incidence, and the colour is that of its mirror reflection in daylight. They and ε are means over polarisations. The film is free-standing and has that mean ε, and the sunlight is AM1.5G. The sphere is far smaller than the wavelength, and a value for a range is a mean over photon energy. The dip is the lowest clear local minimum from 390 to 750 nm, and its place is only rough.", "The lowest plasmon is taken as the first energy at which ε₁ rises through zero with an ε₂ under 2, or under 5 if that zero is sharp. The strongest peak of energy loss can lie far higher. Over 8 eV ε₁ often grazes zero, so the plasmon can be many eV wide, and another zero could have counted. Its energy hasn't been tested against measurement."], "values": {"unscreened_plasma_energy_of_free_electrons_eV": 4.91, "least_unscreened_plasma_energy_over_polarisations_eV": 3.92, "polarisation_of_plasmon_and_onset": "along c", "lowest_plasmon_eV": 12.05, "interband_onset_eV": null, "reflectance_percent": {"450 nm": 53, "550 nm": 47, "633 nm": 55, "650 nm": 55}, "permittivity_at_633_nm": {"ε1": -2.6, "ε2": 16}, "dip_in_reflectance": {"wavelength_nm": 540, "reflectance_percent": 47}, "interband_ε2": {"0.5 eV": 35, "0.75 eV": 21, "1 eV": 25, "1.25 eV": 22, "1.5 eV": 19, "2 eV": 15, "3 eV": 13, "5 eV": 4.8}, "plasmonic_quality_−ε1/ε2_at_633_nm": 0.17, "colour_CIELAB": {"L*": 76, "a*": 5, "b*": -3, "C*": 6}, "sunlight_absorbed_by_an_opaque_piece_percent": 41, "daylight_through_a_10_nm_film_percent": 29, "width_of_hyperbolic_range_eV": 0.0, "absorption_of_a_small_sphere_in_water_um2_per_um3": {"400 to 700 nm": 17, "700 to 1350 nm": 6.2}, "mean_interband_ε2_from_800_to_2500_nm": 23}, "structure": {"cell": {"a": 4.426, "b": 10.47, "c": 7.83}, "sites": [["Ca", "4c", 0, 0.0669, 0.25], ["Pt", "4c", 0, 0.783, 0.25], ["In", "8f", 0, 0.3554, 0.0521]], "relaxed_in": "r²SCAN", "starting_structure": "a calculated one from the Materials Project"}, "ground_state": {"method": "r²SCAN", "program": "dft", "energy_above_hull_meV_per_atom": 0, "magnetic_order": "none"}, "notes_on_the_results": {"notes": ["The free electrons' plasma energy is 4.91 eV (5.0 along a, 3.9 along b and 5.7 along c). The plasmon is given for light polarised along c, where the crystal conducts best. With the transitions between bands, the lowest plasmon lies at 12.05 eV, where that polarisation's ε₁ rises through zero and ε₂, with the free electrons' part, is 0.78.", "For light polarised along c, the ε₂ of the transitions between bands is already over 1 at 0.3 eV, the lowest energy that is looked at, so no onset is given. A clear window, in which it stays under 1 just above the plasmon, is looked for only where the plasmon lies under 5 eV.", "At 633 nm, by axis, ε is −4.8 + 14i along a, 1.9 + 20i along b and −5.0 + 14i along c. Depending on the polarisation, it reflects 56% along a, 52% along b and 56% along c, a contrast of 4 points.", "The absorption of a small sphere of it in water has no strong, clear peak between 0.5 and 5 eV, but rises to 93 μm² per μm³ by 5 eV. The sphere's plasmon needs ε₁ near −3.5 and a small ε₂.", "From 0.95 eV to 2.58 eV, ε₁ is negative for one polarisation and positive for another, and that is the widest of several such stretches. But to count as hyperbolic it has to be larger in size than ε₂ in both, and no such range is 0.05 eV wide. Within that stretch it comes nearest at 1.64 eV, where ε is −8.8 + 21i along a, 4.6 + 19i along b and −6.6 + 15i along c."]}, "run_times": {"this_property": ["r²SCAN single point with independent-particle optics (8 atoms, 400 k-points, 72 empty bands): 19 min on 4 vCPUs (AMD EPYC)."]}}